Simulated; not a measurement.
{"series": "Guests making the same hops into vacancies of amorphous W₂C: hop 3, between sites of W", "what_changes": "the guest", "about": "These values are gathered from the members' own records, and the series may have further members that aren't given here. A pair of members is compared in the methods that have both. The methods disagree on it if two put it in opposite orders, each by more than any stated margin, and it's otherwise too close to tell if one is within that margin. Signs are counted likewise. A percentage is null where the mean size is within the margin. Agreement between methods doesn't show that they're right.", "quantities": [{"quantity": "the energy of putting the guest on that site, against both elements, in eV", "methods_and_checks": ["Plane-wave PAW DFT, on paths that a learned potential proposed, in cells of 100 to 120 atoms that learned potentials quenched. The other methods are single points on them, and PBEsol's and RPBE's are scaled to their own volumes. This sort of host hasn't been checked. In metallic glasses, changes between guests in the main method's mean activation over the host's own atom missed those in measured activation energies of diffusion by 105% of their size. Sites differ, and one guest's barriers in one host scatter by a median 60% of their mean."], "members": [{"member": "Li", "r²SCAN": -0.24, "PBEsol": 0.01, "RPBE": -0.15}, {"member": "Be", "r²SCAN": -0.15, "PBEsol": -0.03, "RPBE": -0.13}, {"member": "B", "r²SCAN": 0.73, "PBEsol": 0.84, "RPBE": 0.71}, {"member": "Na", "r²SCAN": 1.49, "PBEsol": 1.85, "RPBE": 1.74}, {"member": "Mg", "r²SCAN": 0.09, "PBEsol": 0.29, "RPBE": 0.23}, {"member": "Al", "r²SCAN": -0.49, "PBEsol": -0.37}, {"member": "Si", "r²SCAN": 0.05, "PBEsol": -0.12, "RPBE": 0.04}, {"member": "P", "r²SCAN": 0.37, "PBEsol": 0.19}, {"member": "K", "r²SCAN": 3.57, "PBEsol": 3.78, "RPBE": 4.01}, {"member": "Ti", "r²SCAN": -1.42, "PBEsol": -1.3, "RPBE": -1.24}, {"member": "V", "r²SCAN": -1.0, "PBEsol": -0.85, "RPBE": -0.89}, {"member": "Cr"}, {"member": "Mn"}, {"member": "Fe"}, {"member": "Co"}, {"member": "Ni"}, {"member": "Cu", "r²SCAN": 0.28, "RPBE": 0.34}, {"member": "Zn", "r²SCAN": 0.3, "PBEsol": 0.44, "RPBE": 0.43}, {"member": "Ga", "r²SCAN": 0.26, "PBEsol": 0.3, "RPBE": 0.36}, {"member": "Ge", "r²SCAN": 0.84, "PBEsol": 0.66, "RPBE": 0.8}, {"member": "Y", "PBEsol": -0.09, "RPBE": 0.06}, {"member": "Zr", "r²SCAN": -0.92, "PBEsol": -0.87, "RPBE": -0.79}, {"member": "Nb", "r²SCAN": -0.71, "PBEsol": -0.62, "RPBE": -0.62}, {"member": "Mo", "r²SCAN": -0.33, "PBEsol": -0.29, "RPBE": -0.31}, {"member": "Ru", "r²SCAN": -0.46, "PBEsol": -0.36, "RPBE": -0.42}, {"member": "Rh", "r²SCAN": -0.57, "PBEsol": -0.47, "RPBE": -0.51}, {"member": "Pd", "r²SCAN": 0.02, "PBEsol": 0.02, "RPBE": 0.04}, {"member": "Ag", "r²SCAN": 1.4, "PBEsol": 1.39, "RPBE": 1.43}, {"member": "In", "r²SCAN": 1.4, "PBEsol": 1.48, "RPBE": 1.62}, {"member": "Sn", "r²SCAN": 1.58, "PBEsol": 1.54, "RPBE": 1.64}, {"member": "Sb", "r²SCAN": 2.11, "PBEsol": 1.92, "RPBE": 2.08}, {"member": "La", "r²SCAN": 0.89, "PBEsol": 0.87, "RPBE": 0.99}, {"member": "Hf", "r²SCAN": -0.92, "PBEsol": -0.85, "RPBE": -0.75}, {"member": "Re", "r²SCAN": -0.19, "RPBE": -0.13}, {"member": "Ir", "r²SCAN": -0.37, "PBEsol": -0.27, "RPBE": -0.32}, {"member": "Pt", "r²SCAN": -0.15, "PBEsol": -0.09}, {"member": "Au", "r²SCAN": 1.14, "PBEsol": 1.12, "RPBE": 1.14}, {"member": "Bi", "r²SCAN": 3.36, "PBEsol": 3.1, "RPBE": 3.26}]}, {"quantity": "the guest's binding to the vacancy, positive where they attract, in eV", "methods_and_checks": ["Plane-wave PAW DFT, on paths that a learned potential proposed, in cells of 100 to 120 atoms that learned potentials quenched. The other methods are single points on them, and PBEsol's and RPBE's are scaled to their own volumes. This sort of host hasn't been checked. In metallic glasses, changes between guests in the main method's mean activation over the host's own atom missed those in measured activation energies of diffusion by 105% of their size. Sites differ, and one guest's barriers in one host scatter by a median 60% of their mean."], "members": [{"member": "Li", "note": "The guest's places with and without the vacancy are 1.9 Å apart, so the difference between two sites would count as binding."}, {"member": "Be", "r²SCAN": 0.03, "PBEsol": -0.11, "RPBE": 0.02}, {"member": "B", "note": "The guest's places with and without the vacancy are 1.9 Å apart, so the difference between two sites would count as binding."}, {"member": "Na", "note": "The guest's places with and without the vacancy are 1.2 Å apart, so the difference between two sites might count as binding."}, {"member": "Mg", "note": "The guest's places with and without the vacancy are 1.7 Å apart, so the difference between two sites might count as binding."}, {"member": "Al", "note": "The pair falls from its start with hardly any barrier, so that is no resting place."}, {"member": "Si", "r²SCAN": -0.19, "PBEsol": -0.33, "RPBE": -0.16}, {"member": "P", "note": "Its record lists a doubt.", "r²SCAN": 0.04, "PBEsol": -0.11}, {"member": "K", "note": "Beside the vacancy the guest led to an arrangement that is lower for the host's own atom too, and that gain would count as binding."}, {"member": "Ti", "note": "The pair falls from its start with hardly any barrier, so that is no resting place."}, {"member": "V", "r²SCAN": 0.05, "PBEsol": -0.25, "RPBE": -0.09}, {"member": "Cr"}, {"member": "Mn"}, {"member": "Fe"}, {"member": "Co"}, {"member": "Ni"}, {"member": "Cu", "r²SCAN": 0.31, "PBEsol": 0.16, "RPBE": 0.37}, {"member": "Zn", "note": "The guest's places with and without the vacancy are 1.9 Å apart, so the difference between two sites would count as binding."}, {"member": "Ga", "note": "The guest's places with and without the vacancy are 1.8 Å apart, so the difference between two sites might count as binding."}, {"member": "Ge", "note": "The guest's places with and without the vacancy are 1.6 Å apart, so the difference between two sites might count as binding."}, {"member": "Y", "note": "The guest's places with and without the vacancy are 1.1 Å apart, so the difference between two sites might count as binding."}, {"member": "Zr", "note": "The guest's places with and without the vacancy are 1.6 Å apart, so the difference between two sites might count as binding."}, {"member": "Nb", "note": "The guest's places with and without the vacancy are 1.0 Å apart, so the difference between two sites might count as binding."}, {"member": "Mo", "r²SCAN": 0.12, "RPBE": 0.09}, {"member": "Ru", "r²SCAN": -0.33, "PBEsol": -0.45, "RPBE": -0.29}, {"member": "Rh", "r²SCAN": 0.02, "PBEsol": -0.13, "RPBE": 0.06}, {"member": "Pd", "note": "The pair falls from its start with hardly any barrier, so that is no resting place."}, {"member": "Ag", "note": "The guest's places with and without the vacancy are 1.3 Å apart, so the difference between two sites might count as binding."}, {"member": "In", "note": "The guest's places with and without the vacancy are 1.3 Å apart, so the difference between two sites might count as binding."}, {"member": "Sn", "note": "The guest's places with and without the vacancy are 1.4 Å apart, so the difference between two sites might count as binding."}, {"member": "Sb", "note": "The guest's places with and without the vacancy are 1.5 Å apart, so the difference between two sites might count as binding."}, {"member": "La", "note": "Beside the vacancy the guest led to an arrangement that is lower for the host's own atom too, and that gain would count as binding."}, {"member": "Hf", "note": "The guest's places with and without the vacancy are 1.8 Å apart, so the difference between two sites might count as binding."}, {"member": "Re", "r²SCAN": -0.53, "PBEsol": -0.54, "RPBE": -0.47}, {"member": "Ir", "r²SCAN": -0.29, "PBEsol": -0.41, "RPBE": -0.24}, {"member": "Pt", "note": "The pair falls from its start with hardly any barrier, so that is no resting place."}, {"member": "Au", "note": "The guest's places with and without the vacancy are 1.3 Å apart, so the difference between two sites might count as binding."}, {"member": "Bi", "note": "The guest's places with and without the vacancy are 1.3 Å apart, so the difference between two sites might count as binding."}]}, {"quantity": "the hop's barrier, in eV", "methods_and_checks": ["Plane-wave PAW DFT, on paths that a learned potential proposed, in cells of 100 to 120 atoms that learned potentials quenched. The other methods are single points on them, and PBEsol's and RPBE's are scaled to their own volumes. This sort of host hasn't been checked. In metallic glasses, changes between guests in the main method's mean activation over the host's own atom missed those in measured activation energies of diffusion by 105% of their size. Sites differ, and one guest's barriers in one host scatter by a median 60% of their mean."], "members": [{"member": "Li", "note": "From both sites the guest relaxed to within 1 Å of one place, so it makes no hop between them."}, {"member": "Be", "r²SCAN": 0.43, "PBEsol": 0.46, "RPBE": 0.44}, {"member": "B", "note": "Its record lists a doubt.", "r²SCAN": 0.75, "PBEsol": 0.78, "RPBE": 0.75}, {"member": "Na", "note": "From both sites the guest relaxed to within 1 Å of one place, so it makes no hop between them."}, {"member": "Mg", "note": "From both sites the guest relaxed to within 1 Å of one place, so it makes no hop between them."}, {"member": "Al", "note": "The guest hardly rests at its start, as its path rises by under 0.05 eV, on the band or in the single points."}, {"member": "Si", "r²SCAN": 0.26, "PBEsol": 0.2, "RPBE": 0.19}, {"member": "P", "note": "Its record lists a doubt.", "r²SCAN": 0.15, "PBEsol": 0.22, "RPBE": 0.2}, {"member": "K", "note": "From both sites the guest relaxed to within 1 Å of one place, so it makes no hop between them."}, {"member": "Ti", "note": "The guest hardly rests at its start, as its path rises by under 0.05 eV, on the band or in the single points."}, {"member": "V", "r²SCAN": 0.18, "PBEsol": 0.31, "RPBE": 0.24}, {"member": "Cr"}, {"member": "Mn"}, {"member": "Fe"}, {"member": "Co"}, {"member": "Ni"}, {"member": "Cu", "r²SCAN": 0.11, "PBEsol": 0.13, "RPBE": 0.07}, {"member": "Zn", "note": "From both sites the guest relaxed to within 1 Å of one place, so it makes no hop between them."}, {"member": "Ga", "note": "From both sites the guest relaxed to within 1 Å of one place, so it makes no hop between them."}, {"member": "Ge", "note": "The guest hardly rests at its start, as its path rises by under 0.05 eV, on the band or in the single points."}, {"member": "Y", "note": "From both sites the guest relaxed to within 1 Å of one place, so it makes no hop between them."}, {"member": "Zr", "note": "From both sites the guest relaxed to within 1 Å of one place, so it makes no hop between them."}, {"member": "Nb", "note": "The guest hardly rests at its start, as its path rises by under 0.05 eV, on the band or in the single points."}, {"member": "Mo", "r²SCAN": 0.29, "PBEsol": 0.28, "RPBE": 0.3}, {"member": "Ru", "r²SCAN": 0.43, "PBEsol": 0.47, "RPBE": 0.36}, {"member": "Rh", "r²SCAN": 0.26, "PBEsol": 0.29, "RPBE": 0.2}, {"member": "Pd", "note": "The guest hardly rests at its start, as its path rises by under 0.05 eV, on the band or in the single points."}, {"member": "Ag", "note": "From both sites the guest relaxed to within 1 Å of one place, so it makes no hop between them."}, {"member": "In", "note": "From both sites the guest relaxed to within 1 Å of one place, so it makes no hop between them."}, {"member": "Sn", "note": "From both sites the guest relaxed to within 1 Å of one place, so it makes no hop between them."}, {"member": "Sb", "note": "From both sites the guest relaxed to within 1 Å of one place, so it makes no hop between them."}, {"member": "La", "note": "From both sites the guest relaxed to within 1 Å of one place, so it makes no hop between them."}, {"member": "Hf", "note": "From both sites the guest relaxed to within 1 Å of one place, so it makes no hop between them."}, {"member": "W", "r²SCAN": 0.36, "PBEsol": 0.34, "RPBE": 0.36}, {"member": "Re", "r²SCAN": 0.54, "PBEsol": 0.6, "RPBE": 0.5}, {"member": "Ir", "r²SCAN": 0.3, "PBEsol": 0.32, "RPBE": 0.24}, {"member": "Pt", "note": "The guest hardly rests at its start, as its path rises by under 0.05 eV, on the band or in the single points."}, {"member": "Au", "note": "From both sites the guest relaxed to within 1 Å of one place, so it makes no hop between them."}, {"member": "Bi", "note": "From both sites the guest relaxed to within 1 Å of one place, so it makes no hop between them."}]}, {"quantity": "the energy of forming the vacancy beside the guest and making the hop, over that for the host's own atom, in eV", "methods_and_checks": ["Plane-wave PAW DFT, on paths that a learned potential proposed, in cells of 100 to 120 atoms that learned potentials quenched. The other methods are single points on them, and PBEsol's and RPBE's are scaled to their own volumes. This sort of host hasn't been checked. In metallic glasses, changes between guests in the main method's mean activation over the host's own atom missed those in measured activation energies of diffusion by 105% of their size. Sites differ, and one guest's barriers in one host scatter by a median 60% of their mean."], "members": [{"member": "Li", "note": "From both sites the guest relaxed to within 1 Å of one place, so it makes no hop between them."}, {"member": "Be", "r²SCAN": 0.05, "PBEsol": 0.23, "RPBE": 0.05}, {"member": "B", "note": "The guest's places with and without the vacancy are 1.9 Å apart, so the difference between two sites would count as binding."}, {"member": "Na", "note": "From both sites the guest relaxed to within 1 Å of one place, so it makes no hop between them."}, {"member": "Mg", "note": "From both sites the guest relaxed to within 1 Å of one place, so it makes no hop between them."}, {"member": "Al", "note": "The guest hardly rests at its start, as its path rises by under 0.05 eV, on the band or in the single points."}, {"member": "Si", "r²SCAN": 0.09, "PBEsol": 0.2, "RPBE": -0.01}, {"member": "P", "note": "Its record lists a doubt.", "r²SCAN": -0.25, "PBEsol": -0.01, "RPBE": -0.26}, {"member": "K", "note": "From both sites the guest relaxed to within 1 Å of one place, so it makes no hop between them."}, {"member": "Ti", "note": "The guest hardly rests at its start, as its path rises by under 0.05 eV, on the band or in the single points."}, {"member": "V", "r²SCAN": -0.23, "PBEsol": 0.23, "RPBE": -0.03}, {"member": "Cr"}, {"member": "Mn"}, {"member": "Fe"}, {"member": "Co"}, {"member": "Ni"}, {"member": "Cu", "r²SCAN": -0.55, "PBEsol": -0.37, "RPBE": -0.66}, {"member": "Zn", "note": "From both sites the guest relaxed to within 1 Å of one place, so it makes no hop between them."}, {"member": "Ga", "note": "From both sites the guest relaxed to within 1 Å of one place, so it makes no hop between them."}, {"member": "Ge", "note": "The guest hardly rests at its start, as its path rises by under 0.05 eV, on the band or in the single points."}, {"member": "Y", "note": "From both sites the guest relaxed to within 1 Å of one place, so it makes no hop between them."}, {"member": "Zr", "note": "From both sites the guest relaxed to within 1 Å of one place, so it makes no hop between them."}, {"member": "Nb", "note": "The guest hardly rests at its start, as its path rises by under 0.05 eV, on the band or in the single points."}, {"member": "Mo", "r²SCAN": -0.18, "PBEsol": -0.13, "RPBE": -0.16}, {"member": "Ru", "PBEsol": 0.59, "RPBE": 0.29}, {"member": "Rh", "r²SCAN": -0.11, "PBEsol": 0.09, "RPBE": -0.21}, {"member": "Pd", "note": "The guest hardly rests at its start, as its path rises by under 0.05 eV, on the band or in the single points."}, {"member": "Ag", "note": "From both sites the guest relaxed to within 1 Å of one place, so it makes no hop between them."}, {"member": "In", "note": "From both sites the guest relaxed to within 1 Å of one place, so it makes no hop between them."}, {"member": "Sn", "note": "From both sites the guest relaxed to within 1 Å of one place, so it makes no hop between them."}, {"member": "Sb", "note": "From both sites the guest relaxed to within 1 Å of one place, so it makes no hop between them."}, {"member": "La", "note": "From both sites the guest relaxed to within 1 Å of one place, so it makes no hop between them."}, {"member": "Hf", "note": "From both sites the guest relaxed to within 1 Å of one place, so it makes no hop between them."}, {"member": "Re", "r²SCAN": 0.71, "PBEsol": 0.8, "RPBE": 0.61}, {"member": "Ir", "r²SCAN": 0.23, "PBEsol": 0.39, "RPBE": 0.13}, {"member": "Pt", "note": "The guest hardly rests at its start, as its path rises by under 0.05 eV, on the band or in the single points."}, {"member": "Au", "note": "From both sites the guest relaxed to within 1 Å of one place, so it makes no hop between them."}, {"member": "Bi", "note": "From both sites the guest relaxed to within 1 Å of one place, so it makes no hop between them."}]}]}